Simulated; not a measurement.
{"kind": "the pinning of a ferroelectric domain wall by a point defect", "material": "Hf₀.₅Zr₀.₅O₂ (ordered, in planes that alternate along c)", "phase": "the polar orthorhombic phase (Pca2₁), with its long axis a, its polar and spacer layers of oxygen stacked along b, and its polar axis c. Its non-polar parent is taken as the cubic fluorite", "condition": "on its own relaxed lattice", "wall": "180° wall on (100), with the tetragonal pattern kept and the polar layers in register", "domains": "B is A under the operation (−a,b,−c) about a cation's site of the cubic fluorite. The tetragonal pattern is the oxygen columns' alternating shift along a.", "route": "As the wall moves, each oxygen stays within its own tetrahedron of cations.", "defect": "La in place of Hf paired with a vacancy of O, with a charge of +1", "site": "at (0, 0, 0) and (0.25, −0.25, 0.25) of the non-polar parent's cell. The oxygen's site has 3 cation neighbours in A and 3 in B", "method": "Plane-wave PAW DFT at 0 K, with no applied field and no zero-point energy, in our DFT code, whose builds are named with the runs below. The main method is r²SCAN+rVV10, on whose forces the structures were relaxed. The periodic cell has 192 sites and two walls, and is 42 Å long. Its vectors are held at the clean cell's, midway through a step. The defect repeats every 7.1 Å along the wall, one to 51 Å², and every energy is for that area. A uniform background balances its charge, with no correction. Its images make a charged sheet, whose field can attract a wall that is more polarisable than a domain. One wall was put at 6 places, 2.6 Å apart. At each, the defect began on its own site, wherever the switching had carried that, and its diffusion wasn't searched. Deep in a domain the defect lies 12.5 Å or more from either wall. Each time DFT relaxed it, the learned potential PET-MAD then relaxed 11 shaken copies, and DFT tried the lowest other forms that it found, and those from the wall's other places, if any. PET-MAD also relaxed up to 26 starts each time with one nearby oxygen moved by about 1 Å. DFT tried up to three low forms from those, and any like forms from the other places, short of a hop, which lowered none of the structures. Switching carries one part of the defect along, and a wall that leaves it behind wasn't calculated. A wall's stated distance leaves out any slide or lean of under a fifth of a step. At its lowest place, the host's moves and any empty site count from a clean cell whose wall lies only about there, which can shift them by 0.1 Å or more. A climbing elastic band joins each place to the next. It began on the clean wall's path, and on another too where PET-MAD found a lower one from other orders of the moving rows. The values in r²SCAN, PBEsol, LDA and HSE06 are single points on the main method's structures, stretched to each one's own lattice, which tend to agree better than separate relaxations would. Our DFT code's energies are on a shifted 2×2×1 k-mesh, at a cutoff of 540 eV (510 in HSE06). Its search for lower electronic states was on for each of those points, which were closed shells, without spin.", "numerical_checks": "For 55 cases in AlN, GaN and ZnO, a cell of 1.5 or 2 times the area, with longer columns, changed 54 bindings by 0.012 eV on average (7% of their mean size, and 0.15 eV at most, though some under 0.04 eV rose by half or more), and one by 0.22 eV, or 46% (GaN's N vacancy with a charge of +3, which took another form in the wider cell). But the barrier through the defect, less the clean wall's, fell in 46 of the 47 that have one, on average by about 100% of its mean size, and in nine enough to change its sign. For three defects in PbTiO₃, at 2.25 times the area, those two changes were 27% and 87%. For six at HfO₂'s Pbca wall, at twice the area, they were 7% and 104%, and for a charged vacancy the second changed sign. At another of HfO₂'s (010) walls three bindings fell by 8 to 38%, most for a charged vacancy that had held the wall partway through a step. So barriers, and such bindings, hold only for the cell that is named. Other walls of fluorites, and the niobates, hadn't been compared so. In 16 cases VASP's bindings on the same structures differed by 4% on average. Three times as many shaken copies changed none of 15 defects in AlN, HfO₂ and PbTiO₃ by over 1 meV, but shakes can miss a lower form altogether. Only fluorites can have had such starts, and the method says if they did. ", "lab_check": "No measured wall energy, barrier or binding energy was found for HfO₂ or ZrO₂, so these values are unchecked. Of the first twelve 180° walls calculated in Hf₀.₅Zr₀.₅O₂, the main method's lowest is the one that is locally Pbca, which is the one that has been imaged (PMC8814215). That is a weak test, since earlier calculations agree. A preprint's line scans find more La at two of HfO₂'s walls than in the domains (arXiv:2603.15041), and our mark, set beforehand, was that La paired with a vacancy binds by over 0.05 eV at more than half of the walls. It does so at four of the six that were calculated, one of them by only 0.07 eV, and the other two give no binding, since the vacancy hops. That too is weak, as it tests only a sign, and our rule for telling a hop was settled after those runs.", "doubts": ["A free wall's step shifts one domain by 0.6 Å against the other. The fixed cell hinders that, which favours places midway through a step.", "Some of these results are doubtful; see the notes after them."], "frame": "The wall lies in the xy plane, with the domain A above it and B below, and a step moves it upwards, so that B grows. From the non-polar parent, A's cations are shifted against its anions towards +x, and B's towards −x, and at a 90° wall both towards +z as well. A row is a line of atoms along x.", "energy_deep_in_B_less_that_deep_in_A_eV": {"r²SCAN+rVV10": 0.516, "r²SCAN": 0.453, "PBEsol": 0.445, "LDA": 0.529, "HSE06": 0.413}, "clean_wall's_barrier_eV": {"r²SCAN+rVV10": 0.281, "r²SCAN": 0.292, "PBEsol": 0.294, "LDA": 0.293, "HSE06": 0.297}, "as_the_wall_passes": {"states": ["defect deep in A", "wall 7.3 Å below the pair's middle", "top of band 1", "wall 4.6 Å below the pair's middle", "top of band 2", "wall 0.3 Å below the pair's middle, after a hop", "top of band 3", "wall 0.7 Å above the pair's middle", "top of band 4", "wall 1.9 Å above the pair's middle", "top of band 5", "wall 2.9 Å above the pair's middle, in a changed form", "defect deep in B"], "energies_eV": {"r²SCAN+rVV10": [0.0, -0.071, 0.196, -0.194, -0.081, -1.402, -0.11, -0.112, -0.107, -0.413, -0.002, -0.147, 0.516], "r²SCAN": [0.0, -0.074, 0.207, -0.182, -0.052, -1.292, -0.074, -0.075, -0.064, -0.38, 0.029, -0.106, 0.453], "PBEsol": [0.0, -0.065, 0.219, -0.172, -0.04, -1.203, -0.057, -0.056, -0.043, -0.312, 0.06, -0.069, 0.445], "LDA": [0.0, -0.065, 0.211, -0.192, -0.087, -1.303, -0.089, -0.08, -0.067, -0.299, 0.021, -0.096, 0.529], "HSE06": [0.0, -0.066, 0.22, -0.152, -0.055, -1.194, -0.049, -0.042, -0.026, -0.342, 0.004, -0.086, 0.413]}}, "in_r²SCAN+rVV10": {"clean_wall_energy_mJ_per_m2": 250, "single_domain": {"lattice_Å": {"a": 5.251, "b": 5.039, "c": 5.063}, "change_of_polarisation_as_the_wall_passes_by_Berry_phases_µC_per_cm2": 107.8}, "deep_in_A": {"La in place of Hf": {"distances_to_the_nearest_counter_ions_Å": [2.18, 2.22, 2.41, 2.41, 2.43, 2.45, 2.96, 3.15], "Bader_charge": 2.11}, "a vacancy of O": {"distances_of_the_nearest_counter_ions_from_the_empty_site_Å": [2.24, 2.27, 2.32, 3.26]}, "from_the_first_part_to_the_second_Å": [0.77, -0.92, 1.89], "furthest_move_of_a_host_atom": "O, by 0.39 Å"}, "deep_in_B": {"La in place of Hf": {"distances_to_the_nearest_counter_ions_Å": [2.22, 2.32, 2.36, 2.37, 2.38, 2.45, 2.46, 3.22], "Bader_charge": 2.13}, "a vacancy of O": {"distances_of_the_nearest_counter_ions_from_the_empty_site_Å": [2.26, 2.35, 2.4, 3.23]}, "from_the_first_part_to_the_second_Å": [1.84, -1.64, 2.08], "furthest_move_of_a_host_atom": "O, by 0.36 Å"}, "at_the_lowest_of_the_wall's_places": {"note": "The defect has left its named site here."}}, "from_the_last_filled_level_to_the_first_empty_one_on_the_k-mesh_deep_in_A_deep_in_B_and_at_the_lowest_place_eV": {"about": "The charged sheet bends the bands across this cell, which can narrow these by 1 eV or more, and in a squat cell its images can widen them. So they're neither the crystal's gap nor a lone defect's level.", "r²SCAN+rVV10": [2.74, 2.76, 3.84], "HSE06": [3.76, 3.77, 4.89], "with_the_walls_and_no_defect": {"r²SCAN+rVV10": 4.38, "HSE06": 5.51}}, "structure_in_r²SCAN+rVV10": {"about": "The atoms within 3.9 Å of the first-named part of the defect at the lowest of the wall's places, in Å from it. It has hopped there, and a vacancy's centre is still its old site.", "atoms": ["La 0.000 0.000 0.000", "O -0.786 -0.913 -1.981", "O -1.336 -1.472 1.202", "O 1.276 1.421 1.450", "O 1.295 1.490 -1.459", "O -1.413 1.395 1.485", "O -1.331 1.665 -1.292", "O 1.225 -1.334 1.740", "O 2.418 -0.734 -0.490", "O -3.160 -0.759 -0.620", "Zr 2.454 2.439 0.103", "Zr -2.637 2.407 0.086", "Zr 2.425 -2.632 0.086", "Zr 2.604 0.118 -2.463", "Zr -2.577 0.124 -2.498", "Zr 2.421 0.036 2.699", "Zr -2.609 -2.600 0.103", "Zr -2.688 0.006 2.529", "Hf -0.021 2.381 2.870", "Hf -0.012 2.447 -2.823", "Hf -0.174 -2.597 2.700", "Hf -0.056 -2.552 -2.844", "O -1.240 -3.470 -1.162"]}, "notes_on_the_results": {"doubts": ["In 1 of the 13 states, which are marked below, an atom has entered the vacancy's cage of counter-ions or gone over halfway to its site, or lies over 1.8 Å off the clean wall's path. Their energies include that hop, so no binding, barrier or difference between the domains is given that would rest on them.", "In 1 of the 8 relaxed structures, which are marked below, a host atom lies over 1 Å from its place in the clean cell, so the defect has changed its form there. Any value that rests on them includes that change, which in so narrow a cell can take in a whole layer of oxygen. Such a layer can be half reversed, so the wall's stated distances are then only nominal, a lower form at one place may have been refused as another's, and one step's barrier isn't like for like with other defects'.", "Deep in A the search also found a form that is 0.22 eV lower in r²SCAN+rVV10. It isn't counted, since an atom had hopped or too much of the host had moved, so the form that is counted is only metastable.", "At 3 of its places the flat wall was no minimum, and all or part of it moved with no barrier.", "The clean barrier in this cell is 11% below that of the same wall in its narrowest cell, for equal areas.", "Band 5 passes a form that lies at least 400 meV below both its ends (49% of its height), which the values leave out.", "Band 2 has a well on its way. Between its images the highest climbs, upwards and downwards, are 0.58 and 1.32 eV in r²SCAN+rVV10, while the other values count only its top and its ends.", "Band 5 has a well on its way. Between its images the highest climbs, upwards and downwards, are 0.81 and 0.52 eV in r²SCAN+rVV10, while the other values count only its top and its ends."]}, "run_times": ["r²SCAN+rVV10 relaxation of the unit cell in our DFT code, with starts or steps proposed by the learned potential PET-MAD, and its Berry phases (12 atoms): 55 s on 8 vCPUs (AMD EPYC).", "r²SCAN+rVV10 relaxations and elastic bands of a clean wall in our DFT code, with starts or steps proposed by the learned potential PET-MAD and a rough term for long-range fields (96 atoms): 2,003 s on 16 vCPUs (AMD EPYC).", "r²SCAN+rVV10 single points in our DFT code, with a search for lower electronic states, 3 runs (96 to 192 atoms): 882 to 3,301 s each on 16 vCPUs (AMD EPYC, Intel Xeon).", "r²SCAN+rVV10 relaxations and elastic bands of the clean wall in the defect's cell, in our DFT code, with starts or steps proposed by the learned potential PET-MAD (192 atoms): 2,505 s on 32 vCPUs (AMD EPYC).", "r²SCAN+rVV10 relaxations of the defect with the wall at one place, in our DFT code, with starts or steps proposed by the learned potential PET-MAD, 8 runs (191 atoms): 405 to 945 s each on 16 vCPUs (AMD EPYC, Intel Xeon).", "r²SCAN+rVV10 relaxations in our DFT code, where the defect's forms at the wall's places differed, from each other's, 2 runs (191 atoms): 1,271 to 6,629 s each on 16 vCPUs (Intel Xeon).", "a search by the learned potential PET-MAD for forms of the defect with one anion moved far, and r²SCAN+rVV10 relaxations in our DFT code of any low ones, 8 runs (191 atoms): 272 to 1,214 s each on 16 vCPUs (AMD EPYC, Intel Xeon).", "r²SCAN+rVV10 elastic bands of one step of the wall, in our DFT code, with starts or steps proposed by the learned potential PET-MAD, 5 runs (191 atoms): 1,550 to 6,172 s each on 16 vCPUs (AMD EPYC, Intel Xeon).", "r²SCAN relaxation of the unit cell in our DFT code, with starts or steps proposed by the learned potential PET-MAD, and its Berry phases (12 atoms): 61 s on 8 vCPUs (AMD EPYC).", "r²SCAN single points in our DFT code, with a search for lower electronic states, 2 runs (191 to 192 atoms): 1,176 to 2,378 s each on 16 vCPUs (AMD EPYC).", "PBEsol relaxation of the unit cell in our DFT code, with starts or steps proposed by the learned potential PET-MAD, and its Berry phases (12 atoms): 62 s on 8 vCPUs (AMD EPYC).", "PBEsol single points in our DFT code, with a search for lower electronic states, 2 runs (191 to 192 atoms): 437 to 1,040 s each on 16 vCPUs (AMD EPYC, Intel Xeon).", "LDA relaxation of the unit cell in our DFT code, with starts or steps proposed by the learned potential PET-MAD, and its Berry phases (12 atoms): 55 s on 8 vCPUs (AMD EPYC).", "LDA single points in our DFT code, with a search for lower electronic states, 2 runs (191 to 192 atoms): 300 to 750 s each on 16 vCPUs (AMD EPYC, Intel Xeon).", "HSE06 relaxation of the unit cell in our DFT code, with starts or steps proposed by the learned potential PET-MAD (12 atoms): 60 s on 8 vCPUs (AMD EPYC).", "HSE06 single points in our DFT code, with a search for lower electronic states, 2 runs (191 to 192 atoms): 170 to 312 s each on one H100."]}